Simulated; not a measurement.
{"formula": "BiMnO4", "space_group": "I4_1md", "property": "Bader charges", "method": {"name": "r²SCAN+U (U = 1.7 eV on Mn), with Bader's analysis of the density", "program": "our DFT code", "known_error": "In our tests on over 100 crystals, our DFT code's and VASP's mean charges of an element differed by 0.01 e in the median, and by about 0.3 e at most, in perchlorates, where our DFT code's match a calculation with all the electrons."}, "notes": ["A Bader charge is not an oxidation state: in a salt it's usually smaller, and in an alloy it also counts how the atoms share the space.", "Our own script averages the atoms' charges, and gives any maximum of the density on a bond between two like atoms of a non-metal or metalloid to those atoms.", "Electrons between the atoms, as in an electride, count as an atom's unless the density has a maximum there.", "The values leave out spin–orbit coupling.", "The remaining notes are on the crystal's structure and ground state.", "r²SCAN+U can choose the wrong magnetic order, or give one to a crystal that really has none."], "caution": "The crystal's structure or ground state is in some doubt; see the notes after the results.", "values": {"mean_charges_e": {"Bi": 2.57, "Mn": 1.9, "O": -1.12}, "mean_basin_volumes_Å3": {"Mn": 7.8, "Bi": 13.0, "O": 13.1}}, "structure": {"cell": {"a": 6.835, "c": 6.285}, "sites": [["Mn", "4a", 0, 0, 0], ["Bi", "4a", 0, 0, 0.4889], ["O", "8b", 0, 0.1886, 0.7573], ["O", "8b", 0, 0.1915, 0.2268]], "relaxed_in": "r²SCAN+U (U = 1.7 eV on Mn)", "starting_structure": "a guess, made by putting other elements into a structure that a learned potential had relaxed, and scaling its cell"}, "ground_state": {"method": "r²SCAN+U", "program": "our DFT code", "energy_above_hull_meV_per_atom": 135, "magnetic_order": "ferromagnetic", "kind_of_order_is_decided_in_this_method": false}, "notes_on_the_results": {"notes": ["The remaining notes are on the crystal's structure and ground state.", "The crystal comes out as a metal with its U, which suits insulators: a U favours moments, and an order of charges or orbitals that would open a gap can be missed."]}, "run_times": {"this_property": ["Our DFT code, r²SCAN+U single point with Bader charges (12 atoms, 576 k-points, spin-polarised): 28 s on 16 vCPUs (AMD EPYC)."]}}